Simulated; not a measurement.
{"formula": "MoGe2", "space_group": "Pnma", "property": "Seebeck coefficient against doping and temperature", "of": {"carriers": "holes"}, "method": {"name": "Boltzmann equation at a constant relaxation time, on HSE06's bands with spin–orbit coupling, as our own script fitted them to its levels and r²SCAN's", "program": "The DFT code and BoltzTraP2 26.3.1", "known_error": "In our tests on five undoped semimetals at 300 K, it had the wrong sign in two, and missed the measured coefficients by 8 to 79 μV/K, while it gave another, Fe₂VAl, a false gap of about 1 eV. In later tests with the DFT code on ScAs and WSi₂, whose bands overlap by over 1 eV, it had the right signs, and missed their small coefficients by up to 7 μV/K. Our only test on a doped crystal whose bands overlap by over 0.1 eV in r²SCAN was Cu₃SbSe₄, which is really a semiconductor, and there it missed measured coefficients by up to 370 μV/K."}, "notes": ["BoltzTraP2 interpolated the bands from 638 k-points that symmetry leaves distinct, and misses further points near the edges by about 2 meV.", "Each mass is that of one parabolic band with as many holes and the same conductivity or Seebeck coefficient. Those are of the holes alone, and count the undoped crystal's own among them.", "The values without an axis are for grains of all orientations side by side.", "While one sign of carrier conducts, the coefficient depends on how the relaxation time changes with energy, and not on its length. The second set of values has scattering in proportion to the density of states, which in doped crystals missed measurements by more, nearly always falling short, and sometimes had the wrong sign. Among undoped semimetals it had the measured sign in CoSi, NbP, NbAs, TaAs and ScAs, but on r²SCAN's bands not in Fe₂VAl.", "Doping only moves the Fermi level in the static crystal's bands, which is crude at 10²¹ per cm³. Phonon drag and polarons are left out, and whether the crystal can be so doped or so heated isn't calculated."], "caution": "Some of these results are doubtful; see the notes after them.", "structure": {"cell": {"a": 6.349, "b": 3.462, "c": 8.575}, "sites": [["Mo", "4c", 0.2498, 0.25, 0.1711], ["Ge", "4c", 0.0632, 0.25, 0.8685], ["Ge", "4c", 0.1352, 0.25, 0.4597]], "relaxed_in": "r²SCAN", "starting_structure": "a measured one from the Crystallography Open Database"}, "values": {"net_doping_per_cm3": [1e+18, 1e+19, 1e+20, 1e+21], "seebeck_coefficient_microvolt_per_K": {"300 K": [3, 4, 9, 33], "600 K": [1, 2, 13, 52], "900 K": [-6, -5, 7, 61]}, "seebeck_coefficient_with_scattering_by_density_of_states_microvolt_per_K": {"300 K": [-20, -19, -16, 1], "600 K": [-37, -37, -37, -16], "900 K": [-49, -49, -49, -31]}, "seebeck_coefficient_by_axis_microvolt_per_K": {"a": {"300 K": [-31, -30, -27, 47], "600 K": [-46, -45, -36, 66], "900 K": [-52, -51, -41, 63]}, "b": {"300 K": [39, 40, 47, 41], "600 K": [68, 69, 78, 68], "900 K": [81, 82, 92, 89]}, "c": {"300 K": [6, 6, 4, -1], "600 K": [-5, -5, -3, -2], "900 K": [-31, -31, -25, -4]}}, "conductivity_over_relaxation_time_1e18_per_ohm_m_s": {"300 K": [22, 22, 23, 37], "600 K": [24, 24, 24, 37], "900 K": [27, 27, 27, 38]}, "conductivity_over_relaxation_time_by_axis_1e18_per_ohm_m_s": {"a": {"300 K": [21, 21, 19, 25], "600 K": [24, 24, 22, 27], "900 K": [29, 29, 27, 29]}, "b": {"300 K": [17, 18, 21, 63], "600 K": [20, 20, 23, 60], "900 K": [24, 24, 26, 58]}, "c": {"300 K": [27, 27, 28, 24], "600 K": [27, 27, 27, 25], "900 K": [29, 29, 28, 26]}}, "undoped_seebeck_coefficient_microvolt_per_K": {"300 K": 3, "600 K": 1, "900 K": -7}, "undoped_seebeck_coefficient_with_scattering_by_density_of_states_microvolt_per_K": {"300 K": -20, "600 K": -37, "900 K": -49}, "undoped_seebeck_coefficient_by_axis_microvolt_per_K": {"a": {"300 K": -31, "600 K": -46, "900 K": -52}, "b": {"300 K": 39, "600 K": 67, "900 K": 81}, "c": {"300 K": 6, "600 K": -5, "900 K": -31}}, "undoped_conductivity_over_relaxation_time_1e18_per_ohm_m_s": {"300 K": 22, "600 K": 24, "900 K": 27}, "undoped_conductivity_over_relaxation_time_by_axis_1e18_per_ohm_m_s": {"a": {"300 K": 21, "600 K": 24, "900 K": 29}, "b": {"300 K": 17, "600 K": 20, "900 K": 23}, "c": {"300 K": 27, "600 K": 27, "900 K": 29}}, "undoped_carriers_of_each_sign_per_cm3": {"300 K": 1.3e+20, "600 K": 1.6e+20, "900 K": 2.2e+20}, "fermi_level_below_the_valence_band_top_eV": {"300 K": [0.14, 0.15, 0.18, 0.35], "600 K": [0.13, 0.13, 0.16, 0.33], "900 K": [0.11, 0.12, 0.14, 0.31]}, "conductivity_mass_in_electron_masses": {"300 K": [0.37, 0.38, 0.42, 0.77], "600 K": [0.46, 0.46, 0.5, 0.81], "900 K": [0.58, 0.58, 0.61, 0.87]}, "seebeck_mass_in_electron_masses": {"300 K": [0.62, 0.62, 0.67, 1.3], "600 K": [0.72, 0.72, 0.77, 1.2], "900 K": [0.86, 0.86, 0.89, 1.1]}, "highest_power_factor_over_relaxation_time_1e10_W_per_m_K2_s": {"300 K": 4.1, "600 K": 10, "900 K": 14}, "doping_at_that_power_factor_per_cm3": {"300 K": 1e+21, "600 K": 1e+21, "900 K": 1e+21}, "seebeck_coefficient_at_that_power_factor_microvolt_per_K": {"300 K": 33, "600 K": 52, "900 K": 61}, "overlap_of_these_bands_eV": 0.34}, "ground_state": {"method": "r²SCAN", "program": "dft", "energy_above_hull_meV_per_atom": 0, "magnetic_order": "none"}, "notes_on_the_results": {"notes": ["The bands are r²SCAN's, corrected by a fit to HSE06's own levels at 66 k-points. Near the edges the fit misses a point that is left out of it by about 25 meV, on average.", "The bands have an overlap of 0.34 eV, against an overlap of 0.37 eV in r²SCAN with spin–orbit coupling. A narrow gap or an overlap can change much with the method, and these results with it. HSE06 was made self-consistent on a thin k-mesh, which can widen a narrow gap by about 0.05 eV.", "Within 0.3 eV of their top, the valence bands have maxima at a point near k = (0, 0, 0.31) (2 valleys) and at a point near k = (0, 0.1, 0) (2 valleys, 0.29 eV lower). Here k is in the reciprocal axes of the conventional cell. Near the valence band's top the fit misses one of HSE06's own levels by 26 meV, so a valley there may be only the fit's, and the holes' masses and coefficients may be well off. Near the conduction band's bottom the fit misses one of HSE06's own levels by 27 meV. Valleys with a barrier of under 15 meV between them count as one.", "If the real crystal has a gap, even HSE06 may leave it too narrow or closed, since the structure was relaxed without one, which can move the bonds that set it.", "The undoped crystal's own electrons and holes change the coefficient by 10 μV/K or more up to 10²⁰ per cm³ at 300 K, up to 10²¹ at 600 K and up to 10²¹ at 900 K, and the second set's often at heavier doping and lower temperature too. Those values, of which some even have their sign reversed, hang on the overlap, and on giving electrons and holes the same relaxation time.", "The undoped values hang on the overlap, and the coefficient above all on the assumption that electrons and holes have the same relaxation time. At 300 and 600 K the two sets disagree even in its sign, so the bands alone don't settle it.", "The highest power factor is sought among the dopings of 10¹⁷ to 10²¹ per cm³ that give the coefficient the carriers' own sign, and leave the Fermi level within 0.5 eV of the overlap. At 300, 600 and 900 K it is still rising at one of those limits. At 300, 600 and 900 K its coefficient is under 100 μV/K in size, so the carriers' own conduction of heat would leave a poor thermoelectric."]}, "run_times": {"this_property": ["r²SCAN+SOC single point with band energies, 13 runs (12 atoms, 270 k-points): from 20 s (bands at 12 k-points) to 44 s (bands at 84 k-points) on 16 vCPUs (AMD EPYC), summing to 7.4 min.", "Gaussian-process model of a hybrid's correction to the bands, 5 runs: 2 to 4 s each on 4 vCPUs (AMD EPYC), summing to 14 s.", "HSE06+SOC single point with band energies, 8 runs (12 atoms, 30 k-points, light settings): from 4.4 min (bands at 6 k-points) to 9.0 min (bands at 9 k-points) on 16 vCPUs (AMD EPYC), summing to 46 min.", "BoltzTraP2, band interpolation and Boltzmann transport (12 atoms, 9 bands, 638 irreducible k-points): 23 s on 4 vCPUs (AMD EPYC).", "BoltzTraP2, band interpolation and search for valleys (12 atoms, 9 bands, 638 irreducible k-points): 20 s on 4 vCPUs (AMD EPYC).", "Together these used 14 vCPU-hours."]}}